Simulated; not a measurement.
{"formula": "FeNiRh4Ga2", "space_group": "P4/mmm", "property": "optical response and colour of a metal", "method": {"name": "r²SCAN", "program": "dft", "known_error": "In our tests on 21 metals, its reflectance near 633 nm missed the measured one by 4 percentage points in the median, but by 19 to 28 in copper, TiN and AuAl₂, and in an earlier test by 38 in VN."}, "notes": ["The spectrum is that of independent particles, without local fields or spin–orbit coupling. The free electrons' damping isn't calculated, but taken as 0.1 eV. The transitions between bands are smeared by 0.1 eV, and their lifetimes, which would smooth peaks and dips, are left out.", "A reflectance is a flat surface's at normal incidence, and the colour is that of its mirror reflection in daylight. They and ε are means over polarisations. The film is free-standing and has that mean ε, and the sunlight is AM1.5G. The sphere is far smaller than the wavelength, and a value for a range is a mean over photon energy.", "These are the figures of the magnetic order that is given, and can change much with that order. The plasma energy and colour can be far off if the moments are false.", "The lowest plasmon is taken as the first energy at which ε₁ rises through zero with an ε₂ under 2, or under 5 if that zero is sharp. The strongest peak of energy loss can lie far higher. Over 8 eV ε₁ often grazes zero, so the plasmon can be many eV wide, and another zero could have counted. Its energy hasn't been tested against measurement.", "The remaining notes are on the crystal's structure and ground state.", "r²SCAN can give a metal moments that are too large, or that the real one lacks, and can choose the wrong order."], "structure": {"cell": {"a": 4.205, "c": 5.963}, "sites": [["Fe", "1a", 0, 0, 0], ["Ni", "1d", 0.5, 0.5, 0.5], ["Rh", "4i", 0, 0.5, 0.2492], ["Ga", "1b", 0, 0, 0.5], ["Ga", "1c", 0.5, 0.5, 0]], "relaxed_in": "r²SCAN", "starting_structure": "a calculated one from the Open Quantum Materials Database"}, "values": {"unscreened_plasma_energy_of_free_electrons_eV": 4.32, "least_unscreened_plasma_energy_over_polarisations_eV": 4.11, "polarisation_of_plasmon_and_onset": "none, as they are those of the mean ε", "lowest_plasmon_eV": 17.03, "interband_onset_eV": null, "reflectance_percent": {"450 nm": 59, "550 nm": 58, "633 nm": 59, "650 nm": 59}, "permittivity_at_633_nm": {"ε1": 3.7, "ε2": 31}, "interband_ε2": {"0.5 eV": 10, "0.75 eV": 15, "1 eV": 21, "1.25 eV": 30, "1.5 eV": 33, "2 eV": 30, "3 eV": 16, "5 eV": 5.9}, "colour_CIELAB": {"L*": 81, "a*": -1, "b*": 0, "C*": 1}, "sunlight_absorbed_by_an_opaque_piece_percent": 42, "daylight_through_a_10_nm_film_percent": 15, "width_of_hyperbolic_range_eV": 0.0, "absorption_of_a_small_sphere_in_water_um2_per_um3": {"400 to 700 nm": 12, "700 to 1350 nm": 3.3}, "mean_interband_ε2_from_800_to_2500_nm": 22}, "ground_state": {"method": "r²SCAN", "program": "dft", "energy_above_hull_meV_per_atom": 0, "magnetic_order": "ferromagnetic"}, "notes_on_the_results": {"notes": ["The free electrons' plasma energy is 4.32 eV (4.4 across c and 4.1 along c). The mean ε₁ first rises through zero at 0.70 eV, but with an ε₂ of 19 that is too damped to count as a plasmon. The lowest zero that is sharp, or has little loss, is the plasmon at 17.03 eV.", "Up to 8 eV, the mean ε₂ of the transitions between bands has a local peak of 34 at 1.6 eV. It is already over 1 at 0.3 eV, the lowest energy that is looked at, so no onset is given. A clear window, in which it stays under 1 just above the plasmon, is looked for only where the plasmon lies under 5 eV.", "At 633 nm, depending on the polarisation, it reflects 58% across c and 61% along c, a contrast of 3 points.", "The absorption of a small sphere of it in water has no strong, clear peak between 0.5 and 5 eV, but rises to 79 μm² per μm³ by 5 eV. The sphere's plasmon needs ε₁ near −3.5 and a small ε₂.", "From 2.05 eV to 2.36 eV, ε₁ is negative for one polarisation and positive for another, and that is the widest of several such stretches. But to count as hyperbolic it has to be larger in size than ε₂ in both, and no such range is 0.05 eV wide. Within that stretch it comes nearest at 2.29 eV, where ε is 1.4 + 28i across c and −1.3 + 28i along c."]}, "run_times": {"this_property": ["r²SCAN single point with independent-particle optics (8 atoms, 810 k-points, 405-point k-mesh for the optics, 134 bands, k·p interpolation between the k-points, spin-polarised): 3.3 min on 4 vCPUs (AMD EPYC)."]}}